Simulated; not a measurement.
{"formula": "Mg2HfNbN4", "space_group": "P2/m", "property": "orbital make-up of the electronic states", "method": {"name": "r²SCAN, with Löwdin's projections of the states", "program": "our DFT code", "known_error": "In our tests on 61 crystals, our DFT code and VASP agreed within 0.05 eV on a centre and 1 point on a share nine times in ten, but another choice of orbitals often changes a share by 10 to 60% of itself, and typically moves a centre by 0.1 eV, or by 0.3 for an early metal's d and 0.7 for a metal's p."}, "notes": ["Our DFT code projects the states on free atoms' orbitals, made orthogonal by Löwdin's method, and our own script averages over energy, so counts and shares are approximate.", "A shell's centre is the mean energy of the middle 80% of its filled states, over all its element's atoms, and its marks are the means around their 10% and 90% points. Its count includes its share of the bonds, so a formally empty shell has one too.", "What a shell has below the lowest energy that is counted, as in the 2s bands of N, O and F, is left out, so its count can be short.", "Energies are from the Fermi level, and states are counted down to −12 eV. A shell may have gaps between its marks, so its centre is a mean and needn't be a level. Weight in a distant band can pull a mark far out, and the centre too.", "Densities of states are of both spins, and are converged to about 5%, except beside narrow peaks and in dips. Those at the Fermi level are averaged over about 0.1 eV, so beside a steep edge they take in its tail.", "The rest of the states lies in shells that aren't named, such as most elements' outer s, or in no orbital, as between the atoms. Most metals' empty p shells aren't projected on, so their neighbours' counts and shares take in part of that weight.", "These states are calculated without spin–orbit coupling, which would split Hf 5d."], "structure": {"cell": {"a": 5.415, "b": 3.111, "c": 5.428, "beta": 109.21}, "sites": [["Mg", "1a", 0, 0, 0], ["Mg", "1e", 0.5, 0.5, 0], ["Hf", "1f", 0, 0.5, 0.5], ["Nb", "1g", 0.5, 0, 0.5], ["N", "2m", 0.2521, 0, 0.7395], ["N", "2n", 0.2545, 0.5, 0.2578]], "relaxed_in": "r²SCAN", "starting_structure": "a calculated one from the Alexandria database"}, "values": {"filled_shells": {"Hf 5d": {"electrons_per_atom": 2.1, "centre_eV": -5.13, "lower_mark_eV": -7.0, "upper_mark_eV": -2.5}, "Nb 4d": {"electrons_per_atom": 3.1, "centre_eV": -4.78, "lower_mark_eV": -7.0, "upper_mark_eV": -0.5}, "N 2p": {"electrons_per_atom": 4.4, "centre_eV": -4.55, "lower_mark_eV": -6.7, "upper_mark_eV": -2.8}}, "states_at_the_fermi_level_per_eV_per_atom": 0.22, "mean_states_per_eV_per_atom_in_ranges_from_the_fermi_level": {"−1.5 to 0 eV": 0.083, "−0.3 to 0 eV": 0.2, "0 to 0.3 eV": 0.25, "0 to 1.5 eV": 0.35}, "shares_at_the_fermi_level_percent": {"Nb 4d": 53, "N 2p": 27, "Hf 5d": 13, "the rest": 7}, "states_at_the_fermi_level_per_eV_per_atom_of_its_element": {"Hf 5d": 0.22, "Nb 4d": 0.93, "N 2p": 0.12}}, "ground_state": {"method": "r²SCAN", "program": "our DFT code", "energy_above_hull_meV_per_atom": 72, "magnetic_order": "none"}, "notes_on_the_results": {"notes": ["Within 1.5 eV of the Fermi level the density of states, per eV and atom and averaged over about 0.1 eV, is highest (0.45) at +0.80 eV. Unaveraged, it is under 0.002, as in a gap or a very light band, from about −1.88 to −1.23 eV."]}, "run_times": {"this_property": ["Our DFT code, r²SCAN single point with density of states (8 atoms, 539 k-points, 3,549-point k-mesh for the density of states): 20 s on 16 vCPUs (AMD EPYC)."]}}